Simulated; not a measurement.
{"formula": "Na2H2P2O6·6H2O", "space_group": "C2/c", "property": "effective masses", "method": {"name": "r²SCAN+rVV10 without spin–orbit coupling or phonons, as the bare bands' conductivity masses, averaged over each edge's carriers at 300 K", "program": "The DFT code and BoltzTraP2 26.3.1", "known_error": "We have no test on bands as narrow as its holes', whose masses depend strongly on the functional, and whose real carriers often hop as small polarons, while in our tests the electrons' masses of 12 semiconductors were 8% off HSE06's."}, "notes": ["The layers lie in the ab plane.", "A carrier's mass is the harmonic mean over directions.", "The distance to the next band is the least at one k-point, among the states within 0.1 eV of the edge.", "Values are capped at 50 mₑ. A heavier mass is only rough, and the interpolation's noise can make it far too light.", "Coordinates of k are in the reciprocal axes of the conventional cell.", "The remaining notes are on the crystal's structure and ground state.", "The gap in r²SCAN+rVV10 is typically 20 to 30% too narrow, by our tests."], "values": {"electron_mass_mₑ": 0.81, "electron_masses_by_direction_mₑ": {"along b": 0.7, "normal to the bc plane": 0.73, "along c": 1.1}, "electron_mass_within_layers_mₑ": 0.74, "electron_density_of_states_mass_mₑ": 0.83, "effective_density_of_conduction_states_at_300_K_per_cm3": 1.9e+19, "conduction_bottom_at": "Γ", "distance_to_the_next_conduction_band_eV": 0.48, "hole_mass_mₑ": 4.7, "hole_masses_by_direction_mₑ": {"along c": 1.6, "along b": "over 50", "normal to the bc plane": "over 50"}, "hole_mass_within_layers_mₑ": 16, "hole_density_of_states_mass_mₑ": 12, "effective_density_of_valence_states_at_300_K_per_cm3": 1.1e+21, "valence_top_at": "zone-boundary point k = (0.5, 0.5, 0)", "distance_to_the_next_valence_band_eV": 0.1}, "structure": {"cell": {"a": 13.874, "b": 6.867, "c": 12.39, "beta": 115.31}, "sites": [["Na", "8f", 0.2389, 0.1174, 0.2367], ["H", "8f", 0.0076, 0.0206, 0.8886], ["H", "8f", 0.0281, 0.321, 0.6405], ["H", "8f", 0.0615, 0.1567, 1.0005], ["H", "8f", 0.1684, 0.223, 0.5456], ["H", "8f", 0.1744, 0.1321, 0.8981], ["H", "8f", 0.2064, 0.4284, 0.0499], ["H", "8f", 0.2197, 0.3718, 0.4046], ["P", "8f", 0.002, 0.3707, 0.1625], ["O", "8f", 0.0458, 0.1459, 0.9157], ["O", "8f", 0.0599, 0.1927, 0.1485], ["O", "8f", 0.0731, 0.4436, 0.6718], ["O", "8f", 0.11, 0.4007, 0.4329], ["O", "8f", 0.2175, 0.1438, 0.612], ["O", "8f", 0.2357, 0.1247, 0.8791]], "relaxed_in": "r²SCAN+rVV10", "starting_structure": "a measured one from the Crystallography Open Database"}, "ground_state": {"method": "r²SCAN+rVV10", "program": "dft", "energy_above_hull_meV_per_atom": 22, "magnetic_order": "none"}, "notes_on_the_results": {"notes": ["Holes, whose edge lies at the zone-boundary point k = (0.5, 0.5, 0): 1.61 mₑ along c, 160 along b and 180 normal to the bc plane, with a harmonic mean of 4.73. Within the layers the mass runs from 8.59 mₑ along a to 160 along b, with a harmonic mean of 16.3, or 14.7 with the heavier counted as 50. Their density-of-states mass, with all bands and valleys, is 12.2 mₑ. At the edge's own wavevector, the next band lies 0.32 eV lower. Among the states within 0.1 eV of the edge, that vertical distance falls to about 0.10 eV.", "The remaining notes are on the crystal's structure and ground state.", "Its volume ends 5% smaller than in the measured structure from which it began. The calculation leaves out thermal and zero-point expansion."]}, "run_times": {"this_property": ["r²SCAN+rVV10 single point with band energies, 7 runs (60 atoms, 25 k-points): from 7 s (bands at 1 k-point) to 96 s (bands at 320 k-points) on 16 vCPUs (AMD EPYC), summing to 4.9 min.", "BoltzTraP2, band interpolation and Boltzmann transport (60 atoms, 4 bands, 556 irreducible k-points): 18 s on 4 vCPUs (AMD EPYC).", "Together these used 80 vCPU-minutes."]}}